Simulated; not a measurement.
{"formula": "Na2SnO3", "space_group": "C2/c", "property": "Seebeck coefficient against doping and temperature", "of": {"carriers": "electrons"}, "method": {"name": "Boltzmann equation at a constant relaxation time, on HSE06's bands with spin–orbit coupling, as our own script fitted them to its levels and r²SCAN's", "program": "The DFT code and BoltzTraP2 26.3.1", "known_error": "In our only tests with gaps over 1 eV in r²SCAN, on three oxides and TiCoSb, whose gaps reach 2.2 eV, it fell short of all 14 measured coefficients, typically by a third."}, "notes": ["BoltzTraP2 interpolated the bands from 199 k-points that symmetry leaves distinct, and misses further points near the edges by about 3 meV.", "Each mass is that of one parabolic band with as many electrons and the same conductivity or Seebeck coefficient.", "The values without an axis are for grains of all orientations side by side. In so low a symmetry the axes are the conductivity's principal ones, which are found anew at each doping and temperature.", "While one sign of carrier conducts, the coefficient depends on how the relaxation time changes with energy, and not on its length. The second set of values has scattering in proportion to the density of states, which in doped crystals missed measurements by more, nearly always falling short, and sometimes had the wrong sign.", "The highest power factor is sought among the dopings of 10¹⁷ to 10²¹ per cm³ that give the coefficient the carriers' own sign, and leave the Fermi level within 0.5 eV of the gap.", "Doping only moves the Fermi level in the static crystal's bands, which is crude at 10²¹ per cm³. Phonon drag and polarons are left out, and whether the crystal can be so doped or so heated isn't calculated.", "The remaining notes are on the crystal's structure and ground state.", "The gap in r²SCAN is typically 20 to 30% too narrow, by our tests."], "caution": "Some of these results are doubtful; see the notes after them.", "structure": {"cell": {"a": 5.53, "b": 9.587, "c": 11.031, "beta": 99.8}, "sites": [["Na", "4c", 0.25, 0.25, 0], ["Na", "4e", 0, 0.5853, 0.25], ["Na", "8f", 0.2369, 0.4212, 0.4998], ["Sn", "4e", 0, 0.2511, 0.25], ["Sn", "4e", 0, 0.9184, 0.25], ["O", "8f", 0.0954, 0.0847, 0.1438], ["O", "8f", 0.1472, 0.4009, 0.1431], ["O", "8f", 0.1488, 0.2304, 0.6444]], "relaxed_in": "r²SCAN", "starting_structure": "a calculated one from the Materials Cloud three-dimensional crystals database, as copied in the data set Massive Atomic Diversity"}, "values": {"net_doping_per_cm3": [1e+18, 1e+19, 1e+20, 1e+21], "seebeck_coefficient_microvolt_per_K": {"300 K": [-358, -173, -50, null], "600 K": [-448, -255, -95, null], "900 K": [-502, -306, -131, null]}, "seebeck_coefficient_with_scattering_by_density_of_states_microvolt_per_K": {"300 K": [-309, -132, -30, null], "600 K": [-399, -208, -62, null], "900 K": [-452, -257, -91, null]}, "seebeck_coefficient_by_axis_microvolt_per_K": {"best conducting": {"300 K": [-358, -173, -50, null], "600 K": [-448, -255, -94, null], "900 K": [-502, -307, -131, null]}, "second": {"300 K": [-358, -173, -50, null], "600 K": [-449, -255, -94, null], "900 K": [-502, -306, -131, null]}, "third": {"300 K": [-358, -172, -49, null], "600 K": [-448, -254, -96, null], "900 K": [-502, -306, -132, null]}}, "conductivity_over_relaxation_time_1e18_per_ohm_m_s": {"300 K": [0.08, 0.79, 7.4, null], "600 K": [0.077, 0.77, 7.3, null], "900 K": [0.075, 0.75, 7.2, null]}, "conductivity_over_relaxation_time_by_axis_1e18_per_ohm_m_s": {"best conducting": {"300 K": [0.085, 0.84, 7.9, null], "600 K": [0.082, 0.82, 7.8, null], "900 K": [0.08, 0.8, 7.6, null]}, "second": {"300 K": [0.084, 0.83, 7.9, null], "600 K": [0.082, 0.81, 7.8, null], "900 K": [0.08, 0.79, 7.6, null]}, "third": {"300 K": [0.07, 0.7, 6.4, null], "600 K": [0.068, 0.67, 6.4, null], "900 K": [0.066, 0.66, 6.3, null]}}, "fermi_level_above_the_conduction_band_bottom_eV": {"300 K": [-0.04, 0.03, 0.21, null], "600 K": [-0.14, -0.01, 0.2, null], "900 K": [-0.26, -0.07, 0.19, null]}, "conductivity_mass_in_electron_masses": {"300 K": [0.35, 0.36, 0.38, null], "600 K": [0.36, 0.37, 0.39, null], "900 K": [0.37, 0.38, 0.39, null]}, "seebeck_mass_in_electron_masses": {"300 K": [0.35, 0.35, 0.36, null], "600 K": [0.35, 0.35, 0.36, null], "900 K": [0.36, 0.36, 0.36, null]}, "highest_power_factor_over_relaxation_time_1e10_W_per_m_K2_s": {"300 K": 2.5, "600 K": 6.8, "900 K": 12}, "doping_at_that_power_factor_per_cm3": {"300 K": 2e+19, "600 K": 5e+19, "900 K": 1e+20}, "seebeck_coefficient_at_that_power_factor_microvolt_per_K": {"300 K": -130, "600 K": -130, "900 K": -134}, "gap_of_these_bands_eV": 4.38}, "ground_state": {"method": "r²SCAN", "program": "dft", "energy_above_hull_meV_per_atom": 0, "magnetic_order": "none"}, "notes_on_the_results": {"notes": ["The bands are r²SCAN's, corrected by a fit to HSE06's own levels at 48 k-points. Near the edges the fit misses a point that is left out of it by about 10 meV, on average.", "The bands have a gap of 4.38 eV, against a gap of 3.43 eV in r²SCAN with spin–orbit coupling.", "Within 0.3 eV of their bottom, the conduction bands have minima at Γ (one valley). Near the valence band's top the fit misses one of HSE06's own levels by 44 meV.", "A null Seebeck coefficient at one doping is where the Fermi level would lie over 0.5 eV beyond the gap, which wasn't calculated."]}, "run_times": {"this_property": ["r²SCAN+SOC single point with band energies, 6 runs (24 atoms, 32 k-points): from 17 s (bands at 6 k-points) to 45 s (bands at 44 k-points) on 16 vCPUs, summing to 2.6 min.", "Gaussian-process model of a hybrid's correction to the bands, 4 runs: 2 to 3 s each on 4 vCPUs (AMD EPYC), summing to 9 s.", "HSE06+SOC single point with band energies, 4 runs (24 atoms, 12 k-points, light settings): from 64 s (bands at 9 k-points) to 2.0 min (bands at 12 k-points) on 32 vCPUs, summing to 6.3 min.", "BoltzTraP2, band interpolation and Boltzmann transport (24 atoms, 22 bands, 199 irreducible k-points): 8 s on 4 vCPUs (AMD EPYC).", "BoltzTraP2, band interpolation and search for valleys (24 atoms, 22 bands, 199 irreducible k-points): 4 s on 4 vCPUs (AMD EPYC).", "Together these used 4.1 vCPU-hours."]}}